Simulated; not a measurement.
{"formula": "SrFeRhO6", "space_group": "P312", "property": "magnetocrystalline anisotropy and orbital moments", "method": {"name": "r²SCAN with spin–orbit coupling, in the projected form, by second variation, and then self-consistently, without the spins' canting", "program": "dft", "known_error": "Our tests hardly cover such a crystal, and so don't give its error. r²SCAN has no unique form for spins that can tilt. On 60 random magnets with small cells, in the DFT code but with older PAW data and coarser k-meshes, the spin–orbit part in its multicollinear form, which we trust less, differed from the projected form's by a median of 21%, and had the other sign for 6."}, "notes": ["With 4d and 5d ions we have set three insulators against measurements, whose sizes are uncertain by a factor of two or three. For SrRu₂O₆ and NaOsO₃ r²SCAN gave the measured easy axis, but a smaller size, by up to about five times, or fifteen with canting left out. For (NH₄)₂ReF₆, with rubidium standing in for its ammonium, it gave about twice the size that a powder's susceptibility suggests, and the other sign.", "The anisotropy is for 0 K, and includes the dipolar energy. We haven't tested the orbital moments against measurements.", "The remaining notes are on the crystal's structure and ground state.", "r²SCAN+U can choose the wrong magnetic order, or give one to a crystal that really has none."], "caution": "The crystal's structure or ground state is in some doubt; see the notes after the results.", "values": {"anisotropy_constant_MJ_per_m3": -6.39, "anisotropy_energy_meV_per_magnetic_atom": -2.3, "easy_plane_at_right_angles_to": "c", "direction_is_clear_of_the_known_error": null, "orbital_moments_μB": {"spins along c": {"Fe": 0.014, "Rh": 0.008, "O": 0.004}, "spins along [110]": {"Fe": 0.002, "Rh": 0.074, "O": 0.005}}}, "structure": {"cell": {"a": 5.058, "c": 5.317}, "sites": [["Sr", "1a", 0, 0, 0], ["Fe", "1d", "1/3", "2/3", 0.5], ["Rh", "1f", "2/3", "1/3", 0.5], ["O", "6l", 0.0121, 0.3897, 0.6983]], "relaxed_in": "r²SCAN+U (U = 2.5 eV on Fe)", "starting_structure": "a calculated one from the Alexandria database"}, "ground_state": {"method": "r²SCAN+U", "program": "dft", "energy_above_hull_meV_per_atom": 98, "magnetic_order": "antiferromagnetic"}, "notes_on_the_results": {"notes": ["In the calculated order, spins are opposed in all of the Fe–Rh pairs at 2.92 Å. The real crystal's pattern can be another.", "These values may be far off, even in sign, since it is an insulator whose Rh has 3 of one spin's d orbitals, and 1 of the other's, over 80% full. If its 4d or 5d ion has four d electrons, as its orbitals' occupations suggest, spin–orbit coupling may really cancel the moment.", "Spin–orbit coupling is added to the collinear state by second variation, and then self-consistently. In r²SCAN the spin moments within atomic spheres are Fe ±2.29, Rh ±0.85, O ±0.07 μB. This calculation leaves out the U, so its moments and gap differ from the ground state's. The magnetic atoms are taken to be those of Fe and Rh. Without spin–orbit coupling, and on a rough k-mesh, the gap is about 0.5 eV. With the coupling, the narrowest in the self-consistent runs is 0.43 eV.", "The spins come out lying in the plane at right angles to c. Along c they cost 2.35 meV per magnetic atom more, so K = −6.39 MJ/m³, to within about 0.01 from the k-points and their smearing.", "In meV per magnetic atom, the energy along [110] less that along c is made of −2.37 from spin–orbit coupling in second variation, +0.01 from making it self-consistent and +0.01 from the dipolar fields between the atoms (without a sample's shape). Half the change in each element's spin–orbit energy is Sr −0.01, Fe +0.04, Rh −2.55, O −0.01. That splits what two elements cause together equally between them, and would add up to the first part if second order were exact.", "Orbital moments are means over a site's atoms, projected on orthogonalised (Löwdin) atomic orbitals, in second variation, and positive where parallel to the atom's spin.", "The dipolar part is summed over the spin density of the run without spin–orbit coupling. It leaves out each atom's field on itself, taking an atom to be all the points that lie nearest to it.", "In its projected form, r²SCAN sees the spin density only along the direction that is being tested, so a tilt of the spins away from that direction has no exchange field. Symmetry lets the spins cant when they lie along some of these directions. The projected form leaves out the energy of that canting, which can exceed the whole anisotropy, and reverse its sign. Second variation in the multicollinear form, which includes canting but can also give an ion a false anisotropy, above all one of spin ½, would make the whole energy along [110] less that along c −1.92 meV per magnetic atom, in place of −2.35, and [1 −1 0] the easiest direction.", "The finest k-mesh has 600 points, with a smearing of 0.05 eV. The directions are compared by their free energies at that smearing. The PAW data and the cutoff, of 594 eV, are the defaults of the DFT code.", "The remaining notes are on the crystal's structure and ground state.", "The crystal's relaxation began in space group C2 with 9 atoms in the primitive cell, and ended within 0.03 Å of the higher symmetry of space group P312.", "Against the structure on which the magnetic orders were first compared, the lowest one's relaxation strains the crystal by up to 1.6% and shifts atoms by up to 0.07 Å.", "The crystal has moments on Rh, which has no U, and in our tests on such compounds the gap in r²SCAN+U was typically a third of HSE06's.", "The ground state leaves out spin–orbit coupling, which is strong on Rh, and can change or remove the moments, and with them the order and any gap."]}, "run_times": {"this_property": ["r²SCAN single point (18 atoms, 75 k-points, spin-polarised): 10 s on 16 vCPUs (Intel Xeon).", "NumPy and SciPy, dipolar sum over the spin density: 4 s on 16 vCPUs (Intel Xeon).", "r²SCAN single point with force-theorem magnetic anisotropy, continued from the converged state (18 atoms, 75 k-points, 600-point k-mesh for the non-self-consistent bands, spin-polarised): 1.7 min on 16 vCPUs (Intel Xeon).", "r²SCAN+SOC single point, 4 runs (18 atoms, 600 k-points, non-collinear): 1.7 to 1.9 min each on 16 vCPUs (Intel Xeon), summing to 7.3 min.", "r²SCAN single point with force-theorem magnetic anisotropy (18 atoms, 75 k-points, 600-point k-mesh for the non-self-consistent bands, spin-polarised): 1.8 min on 16 vCPUs (Intel Xeon).", "Together these used 2.9 vCPU-hours."]}}